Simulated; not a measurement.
{"step": "HCOOH* → CHOH* + O*", "covered_by": "dmpd*, 2 in the cell, or 1.3 a nm²", "abbreviations": {"dmpd": "2,4-dimethylpentadienyl, C7H11"}, "face": "Ru(0001)", "about": "Part of a network of reactions for the thermal atomic layer deposition of Ru on itself. The slab was cut from the crystal at rev-vdW-DF2's lattice (a = 2.711, c = 4.276 Å), and is 6.4 Å thick, with its lowest 50% of atoms held. In rev-vdW-DF2's tests of this slab with Cl, CO and an adatom, a finer k-mesh than the energies' moved an energy of adsorption by up to 0.01 eV (0.5%), a wider cell (where the site was the same) by 0.01 eV (0.6%), and more held layers by 0.07 eV (3.3%), where the percentages are of those energies' mean size.", "method": "Plane-wave PAW DFT in our DFT code. rev-vdW-DF2 made the structures and vibrations, from starts that learned potentials proposed, and r²SCAN+rVV10, optB88-vdW and RPBE are single points on those structures. optB88-vdW is close kin to rev-vdW-DF2, so their agreement shows little. RPBE has no dispersion, so it binds large fragments too weakly, to the slab and to each other. A star marks what is adsorbed. Energies are electronic, with no zero-point energy unless they say so. PET-MAD ran with D3 dispersion. The slab is Ru100, with its lowest 50 atoms held, in a cell of 1.59 nm² by 25 Å, with a dipole correction. Its k-mesh is 2×2 shifted for structures and 3×3 shifted for energies, which are extrapolated from a Gaussian smearing of 0.2 eV. Each energy had a search for lower electronic states. rev-vdW-DF2's also tested for a magnet, and the other methods have spin only where it found one. In a bond or a structure the slab's atoms are marked (s) and the layer's (l), and z is from the slab's highest atom under the layer alone. Atoms count as bonded within 1.22 times the sum of their covalent radii plus 0.1 Å, and hollows of different stacking aren't told apart. Wavenumbers are with the slab held still, so by the reduced mass the stretch of a bond to one of its atoms is too low, by up to about half where that atom is much the lighter. The layer is held still too, so the stretch of a heavy atom's bond to one of its light atoms can be several times too low. The layer's copies are spectators, and whatever the equation names is added to them. Every structure has that same count, which stay whole on the slab but are arranged anew, and its energy is taken against the layer alone, as its own search arranged it, which needn't be the lowest way. What is added can squeeze the spectators into the rest of a small cell, which can cost more than on a wide face at this coverage. Only a metal atom that is added, bare or in a complex, may bond to spectators, and not if one of its ligands is their like. Any other bond to one counts as another species, and so as another step. Whether such a layer would form, or last at a process's temperature, isn't tested here. Each reactant and product is at its lowest found, in a cell of its own with the whole layer.", "the_layer_alone_in_rev-vdW-DF2": {"copies_by_their_bonds": {"C to 1 Ru (×3); C to 3 Ru (×2); H to 1 Ru": 2}}, "search": "The learned potential PET-MAD began 18 scans and 40 guesses with the bonds half made, tried tops in 64 further arrangements of the spectators, and refined the lowest. DFT tried 3 of its lowest paths, and a lower one may exist. Moves between sites, of the spectators too, are taken to be faster than the step.", "known_errors": ["Against 15 barriers of small molecules on Ru, Rh, Ir and NiAl, derived from measurements (three are those of functionals that match molecular beams, one of them RPBE), the mean absolute error was 0.41 eV (46% of the mean size) in rev-vdW-DF2, 0.50 (55%) in r²SCAN+rVV10, 0.35 (39%) in optB88-vdW and 0.16 (18%) in RPBE. On average rev-vdW-DF2 put the 7 from the gas 0.56 eV (77%) too low, the 5 splittings on the surface 0.29 eV (31%) too low and the 3 recombinations 0.28 eV (22%) too high. In rev-vdW-DF2, 29 differences between them of over 0.2 eV (0.87 on average) were 58% off, and 86% had the right sign. So rev-vdW-DF2 missed our pass mark (0.2 eV and 25%, with differences under 50% off and 85% right in sign). RPBE met it. Trends between faces are barely tested. No measured case had a halogen, a precursor or a large ligand, or was on Mo or a silicide.", "That check is of clean faces. Among spectators only two values were checked, water's binding among O on Ru and CO's barrier to burning among O on Rh (with 0.44 of a layer, against the measured 0.5), and the mean absolute error was 0.18 eV (20% of the mean size) in rev-vdW-DF2, 0.33 (37%) in r²SCAN+rVV10, 0.18 (21%) in optB88-vdW and 0.27 (30%) in RPBE. These are too few for a pass.", "A lower arrangement may exist. A fragment that is no step's reactant has seldom had such a start.", "Of 161 random states and tops on covered faces, a search twice as long from another seed found one lower by over 0.1 eV for 29 (18%), by 1.12 eV at most, and only a higher one for 25. It found one for 1 of the 2 that had none.", "In 14 random cases with no spin in the narrower cells, VASP's r²SCAN+rVV10 gave the saddles' heights over their two ends within 0.008 eV of this program's on average (1.0% of their mean size), and 0.04 eV at worst."], "outcome": "The top is a saddle that was converged on DFT's forces, with a negative curvature along its mode. DFT relaxations from its two sides gave the structures before and after it. Those could stop at 0.05 eV/Å, so either may be a shelf and no true minimum.", "top_above_the_reactants_eV": {"covered": {"rev-vdW-DF2": 0.63, "r²SCAN+rVV10": 0.61, "optB88-vdW": 0.68, "RPBE": 0.88, "range": "0.27 eV, 39% of their mean size (0.07 eV without RPBE)"}, "clean": {"rev-vdW-DF2": 0.59, "r²SCAN+rVV10": 0.55, "optB88-vdW": 0.63, "RPBE": 0.9}}, "top_above_the_free_molecule_eV": {"covered": {"rev-vdW-DF2": -0.16, "r²SCAN+rVV10": -0.29, "optB88-vdW": -0.22, "RPBE": 0.78, "range": "1.07 eV, 295% of their mean size (0.13 eV without RPBE)", "signs": "differ, but only by RPBE's"}, "clean": {"rev-vdW-DF2": -0.25, "r²SCAN+rVV10": -0.47, "optB88-vdW": -0.23, "RPBE": 0.72}}, "top_above_the_products_eV": {"covered": {"rev-vdW-DF2": 1.09, "r²SCAN+rVV10": 1.27, "optB88-vdW": 0.98, "RPBE": 0.88, "range": "0.39 eV, 37% of their mean size (0.29 eV without RPBE)"}, "clean": {"rev-vdW-DF2": 1.2, "r²SCAN+rVV10": 1.31, "optB88-vdW": 1.19, "RPBE": 1.06}}, "reaction_energy_eV": {"covered": {"rev-vdW-DF2": -0.46, "r²SCAN+rVV10": -0.65, "optB88-vdW": -0.29, "RPBE": 0.01, "range": "0.66 eV, 187% of their mean size (0.36 eV without RPBE)", "signs": "too near zero to tell"}, "clean": {"rev-vdW-DF2": -0.61, "r²SCAN+rVV10": -0.76, "optB88-vdW": -0.56, "RPBE": -0.15}}, "rise_of_the_top_from_the_clean_face_eV": {"rev-vdW-DF2": 0.1, "r²SCAN+rVV10": 0.18, "optB88-vdW": 0.01, "RPBE": 0.07, "range": "0.17 eV, of values near zero (0.17 eV without RPBE)", "signs": "too near zero to tell"}, "rates": {"about": "By transition-state theory, at kT/h over the highest in free energy of the top and the two sides, with no tunnelling, diffusion or count of equivalent paths. Where two fragments meet, a constant is per site, and is to be multiplied by both coverages. The adsorbate's atoms vibrate harmonically on a rigid slab, with imaginary modes and those under 50 cm⁻¹ raised to that, which understates the entropy of what is loosely bound. They leave out the layer's own vibrations and the entropy of its arrangements.", "°C": [200, 300, 400], "forward": {"rev-vdW-DF2_zero_point_change_to_the_top_eV": -0.03, "rev-vdW-DF2_prefactor_over_the_top_at_300_°C_per_s": "1.4e+12", "log10_rate_constant_per_s": {"rev-vdW-DF2": [5.7, 6.9, 7.7], "r²SCAN+rVV10": [5.9, 7.0, 7.8], "optB88-vdW": [5.2, 6.4, 7.3], "RPBE": [3.0, 4.7, 5.8], "range": [2.9, 2.3, 2.0], "range_without_RPBE": [0.7, 0.6, 0.5]}}, "backward": {"rev-vdW-DF2_zero_point_change_to_the_top_eV": 0.01, "rev-vdW-DF2_prefactor_over_the_top_at_300_°C_per_s": "1.7e+13", "log10_rate_constant_per_s": {"rev-vdW-DF2": [1.4, 3.5, 5.0], "r²SCAN+rVV10": [-0.5, 2.0, 3.6], "optB88-vdW": [2.7, 4.5, 5.8], "RPBE": [3.7, 5.4, 6.6], "range": [4.2, 3.4, 3.0], "range_without_RPBE": [3.2, 2.5, 2.2]}}, "from_the_gas": {"about": "Of an ideal gas that is trapped at every collision, and then either leaves or takes this step, on 15 sites a nm². It assumes a free way to where the path begins, which may be a ready hole in the layer, so the real chance may be orders of magnitude lower.", "collisions_per_site_and_s_at_10_Pa": [12000.0, 11000.0, 10000.0], "log10_chance_per_collision_if_the_way_in_is_free": {"rev-vdW-DF2": [-2.9, -3.2, -3.3], "r²SCAN+rVV10": [-1.6, -2.0, -2.3], "optB88-vdW": [-2.2, -2.6, -2.8], "RPBE": [-13.0, -11.4, -10.3], "range": [11.4, 9.4, 8.0], "range_without_RPBE": [1.3, 1.2, 1.0]}}}, "in_rev-vdW-DF2": {"apart": {"HCOOH*": "O to 1 Ru", "CHOH*": "C to 2 Ru; O to 1 Ru", "O*": "O to 3 Ru"}, "along_the_path": {"before": {"eV_against_the_top_on_the_structures_mesh": -0.42, "parting_O1–C2_Å": 1.41, "bonded": "O to 2 Ru; C to 1 Ru"}, "top": {"eV_against_the_top_on_the_structures_mesh": 0.0, "parting_O1–C2_Å": 1.81, "bonded": "O to 3 Ru; C to 1 Ru"}, "after": {"eV_against_the_top_on_the_structures_mesh": -0.98, "parting_O1–C2_Å": 3.11, "bonded": "O to 3 Ru; C to 3 Ru; H to 1 Ru"}}, "at_the_top": {"bonds_to_the_slab_Å": {"O1–Ru(s)": [2.06, 2.06, 2.16], "C2–Ru(s)": [2.02]}, "own_bonds_Å": {"C2–H3": 1.1, "C2–O4": 1.32, "O4–H5": 1.0}, "bader_charge_e": -0.71, "bader_charges_e": {"O1": -0.85, "C2": 0.63, "H3": 0.07, "O4": -1.1, "H5": 0.53}, "work_function_eV": {"the_layer_alone": 3.85, "with_it": 3.95}, "wavenumbers_cm-1": "286i 89 149 247 287 352 442 533 638 980 1168 1215 1352 3013 3164", "to_the_nearest_spectators_Å": ["O4–H(l) 3.16", "H5–H(l) 3.58"], "structure_Å": "O1 0.00 0.00 1.24; C2 -1.41 -0.85 2.00; H3 -0.81 -1.56 2.59; O4 -2.10 -0.05 2.79; H5 -2.72 0.48 2.21; Ru(s) -0.13 1.55 -0.11; Ru(s) 1.31 -0.88 -0.07; Ru(s) -1.51 -0.87 -0.02; H(l) -4.53 -2.05 2.94; H(l) -5.96 2.00 2.04"}}, "notes": ["Some of the clean face's values are from a cell of another width."], "doubts": ["The barrier to getting through the layer from the gas has no estimate here, and may be what limits this step.", "Some of these results are doubtful; see the notes after them."], "notes_on_the_results": {"doubts": ["In rev-vdW-DF2 3 of 4 starts of CHOH* didn't stay as they were. The lowest of those became COH* + H*, 1.03 eV below the given state, which may be short-lived.", "In rev-vdW-DF2 1 of 4 starts of CHOH* on the clean face didn't stay as they were. The lowest of those became COH* + H*, 0.90 eV below the given state, which may be short-lived."]}, "run_times": ["a search for a fragment's layers with the learned potential PET-MAD (244 atoms): 5,777 s on 16 vCPUs (AMD EPYC).", "anneals by molecular dynamics, and relaxations with a learned potential, and not DFT (136 atoms): 109 s on one shared H100.", "relaxations with a learned potential, and not DFT (136 atoms): 1 s on one shared H100.", "rev-vdW-DF2 relaxation of a slab in our DFT code, 4 runs (136 atoms): 282 to 364 s each on 16 vCPUs (AMD EPYC).", "rev-vdW-DF2 single point on a slab in our DFT code, with a search for lower electronic states, 4 runs (136 to 141 atoms): 92 to 2,378 s each on 16 vCPUs (AMD EPYC, Intel Xeon).", "a search for a fragment's poses with the learned potential PET-MAD (105 atoms): 618 s on 16 vCPUs (AMD EPYC).", "a search for a step's saddles with the learned potential PET-MAD, 2 runs (105 to 141 atoms): 1,487 to 2,620 s each on 16 vCPUs (AMD EPYC, Intel Xeon).", "a search for a fragment's poses among spectators with the learned potential PET-MAD (141 atoms): 555 s on 16 vCPUs (AMD EPYC).", "rev-vdW-DF2 search for a saddle and its ends in our DFT code, with the learned potential PET-MAD choosing the steps (141 atoms): 3,362 s on 16 vCPUs (Intel Xeon).", "r²SCAN+rVV10 single point on a slab in our DFT code, with a search for lower electronic states, 2 runs (136 to 141 atoms): 489 to 806 s each on 16 vCPUs (AMD EPYC, Intel Xeon).", "optB88-vdW single point on a slab in our DFT code, with a search for lower electronic states, 2 runs (136 to 141 atoms): 145 to 225 s each on 16 vCPUs (AMD EPYC, Intel Xeon).", "RPBE single point on a slab in our DFT code, with a search for lower electronic states, 2 runs (136 to 141 atoms): 117 to 148 s each on 16 vCPUs (AMD EPYC, Intel Xeon).", "rev-vdW-DF2 force constants of an adsorbate by finite differences in our DFT code (141 atoms): 1,817 s on 16 vCPUs (Intel Xeon)."]}